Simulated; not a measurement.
{"formula": "NdCdGa", "space_group": "P-62m", "property": "electric field gradients and quadrupole couplings", "method": {"name": "r²SCAN", "program": "our DFT code", "known_error": "In our tests on 74 crystals, 83 quadrupole couplings of various elements lay typically 10% from the measured ones, and within 25% four times in five, though small ones can be far off."}, "notes": ["The gradients are for atoms at rest. Vzz is the tensor's principal value of largest size. A coupling is the size of eQVzz/h, for the isotope's tabulated quadrupole moment Q (Stone, IAEA, INDC(NDS)-0833, 2021). A site's number counts its element's sites in the structure's order.", "In our tests on five metals of lanthanides with 4f in the core, each relaxed in both codes, our DFT code's and VASP's gradients at atoms other than the lanthanide and Pt differed by up to a quarter, and small ones and their asymmetries by more.", "Any hyperfine field from the 4f moments of Nd is left out.", "The remaining notes are on the crystal's structure and ground state.", "Nd is calculated as trivalent, with its 4f electrons held in the core, so their moment and levels are left out. Its PAW file is pslibrary's, regenerated with an added f projector that was set by agreement with VASP."], "caution": "Some of these results are doubtful; see the notes after them.", "values": {"sites": {"Nd": {"Vzz_1e21_V_per_m2": null}, "Cd": {"Vzz_1e21_V_per_m2": -3.58, "asymmetry": 0.72}, "Ga1": {"Vzz_1e21_V_per_m2": 1.56, "asymmetry": 0.0, "Vzz_axis": "along c", "isotope": "69Ga", "quadrupole_coupling_size_MHz": 6.47, "highest_NQR_line_MHz": 3.23}, "Ga2": {"Vzz_1e21_V_per_m2": -6.86, "asymmetry": 0.0, "Vzz_axis": "along c", "isotope": "69Ga", "quadrupole_coupling_size_MHz": 28.4, "highest_NQR_line_MHz": 14.2}}}, "structure": {"cell": {"a": 7.398, "c": 4.486}, "sites": [["Nd", "3f", 0.4208, 0, 0], ["Cd", "3g", 0.7528, 0, 0.5], ["Ga", "1a", 0, 0, 0], ["Ga", "2d", "1/3", "2/3", 0.5]], "relaxed_in": "r²SCAN", "starting_structure": "a calculated one from the Materials Project"}, "ground_state": {"method": "r²SCAN", "program": "our DFT code", "energy_above_hull_meV_per_atom": 0, "magnetic_order_without_4f_moments": "none"}, "notes_on_the_results": {"notes": ["In 10²¹ V/m², Vzz comes out as −9.85 (asymmetry 0.91) at Nd. That isn't given as a value, since the 4f electrons are frozen as a round shell, which leaves out their own gradient.", "By Löwdin's projections, Ga1's p orbital along the axis of Vzz holds 1.12 electrons, and the two across it 1.02 each on average; Ga2's p orbital along the axis of Vzz holds 0.97 electrons, and the two across it 0.96 each on average. These counts move charge from anions to cations, so they compare only between sites with like neighbours, and to about 0.03 electron. In our tests an imbalance of under 0.2 electron followed the gradient poorly.", "At Cd, a coarser mesh of k-points may change the gradient by up to a quarter, or by 0.04 × 10²¹ V/m² where it is small.", "Where the asymmetry is near 1, Vzz's sign and axis say little."]}, "run_times": {"this_property": ["Our DFT code, r²SCAN single point with electric field gradients (9 atoms, 2,178 k-points): 24 s on 16 vCPUs (AMD EPYC).", "Our DFT code, r²SCAN single point with electric field gradients (9 atoms, 1,134 k-points): 51 s on 4 vCPUs (AMD EPYC).", "Our DFT code, r²SCAN single point (9 atoms, 539 k-points): 49 s on 4 vCPUs (AMD EPYC).", "Together these used 13 vCPU-minutes."]}}